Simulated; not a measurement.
{"step": "Mo(CO)6* → Mo(CO)5* + CO*", "face": "Mo₃Si(110)", "about": "Part of a network of reactions for the thermal atomic layer deposition of Mo3Si on itself. The slab was cut from the crystal at rev-vdW-DF2's lattice (a = 4.891 Å), and is 6.7 Å thick, with its lowest 44% of atoms held and Si outermost. In rev-vdW-DF2 it had the lowest surface energy of 15 endings of 5 low-index faces that aren't polar, each in its smallest cell, at chemical potentials midway between those of the film's equilibria with its two neighbouring solids. In rev-vdW-DF2's tests of this slab with Cl, CO and an adatom, a finer k-mesh than the energies' moved an energy of adsorption by up to 0.008 eV (0.5%), a wider cell (where the site was the same) by 0.005 eV (0.3%), and more held layers by 0.05 eV (3.1%), where the percentages are of those energies' mean size.", "method": "Plane-wave PAW DFT in our DFT code. rev-vdW-DF2 made the structures and vibrations, from starts that learned potentials proposed, and r²SCAN+rVV10, optB88-vdW and RPBE are single points on those structures. optB88-vdW is close kin to rev-vdW-DF2, so their agreement shows little, and RPBE has no dispersion, so it binds large fragments too weakly. A star marks what is adsorbed. Each fragment is alone in its cell on a clean face, where a film that grows is crowded and rough. Energies are electronic, with no zero-point energy unless they say so. The slab is Mo72Si36, with its lowest 48 atoms held, in a cell of 2.03 nm² by 25 Å, with a dipole correction. Its k-mesh is 2×2 shifted for structures and 2×2 shifted for energies, which are extrapolated from a Gaussian smearing of 0.2 eV. Each energy had a search for lower electronic states. rev-vdW-DF2's also tested for a magnet, and the other methods have spin only where it found one. Wavenumbers are with the slab held still, so by the reduced mass the stretch of a bond to one of its atoms is too low, by up to about half where that atom is much the lighter. Reactants and products are each at their lowest found, and apart, from runs that aren't among those timed here. For a metal complex that any cycle doses, a whole silane, H2, O2, O3 and N2O, that is only among the forms in which it lands from the gas. Free molecules and solids were relaxed in rev-vdW-DF2 too, in cells and meshes of their own, and each method has one cutoff for them and the slab. Atoms count as bonded within 1.22 times the sum of their covalent radii plus 0.1 Å, and hollows of different stacking aren't told apart.", "search": "The learned potential PET-MAD began 18 scans and 40 guesses with the bonds half made, and refined the lowest, which it also tried at 24 other places. Another learned potential climbed from 32 copies of the lowest tops. DFT tried 1 of the lowest paths, and a lower one may exist. Moves between sites and conformers are taken to be faster than the step. One calculator jumped between all these structures, which is the likely cause of any warning on its trajectory's energy.", "known_errors": ["Against 15 barriers of small molecules on Ru, Rh, Ir and NiAl, derived from measurements (three are those of functionals that match molecular beams, one of them RPBE), the mean absolute error was 0.41 eV (46% of the mean size) in rev-vdW-DF2, 0.50 (55%) in r²SCAN+rVV10, 0.35 (39%) in optB88-vdW and 0.16 (18%) in RPBE. On average rev-vdW-DF2 put the 7 from the gas 0.56 eV (77%) too low, the 5 splittings on the surface 0.29 eV (31%) too low and the 3 recombinations 0.28 eV (22%) too high. In rev-vdW-DF2, 29 differences between them of over 0.2 eV (0.87 on average) were 58% off, and 86% had the right sign. So rev-vdW-DF2 missed our pass mark (0.2 eV and 25%, with differences under 50% off and 85% right in sign). RPBE met it. Trends between faces are barely tested. No measured case had a halogen, a precursor or a large ligand, or was on Mo or a silicide.", "In all 26 whole reactions that were checked against tabulated enthalpies (of metal halides, carbonyls and RuO₄), all four methods put the way from the gaseous precursor to the film too far uphill, by a mean 1.6 to 1.9 eV a molecule (47% to 57% of the mean size). Their spread doesn't show this error, and how it's shared among the steps is unknown.", "A random 162 steps were searched again on PET-MAD alone, about three times as hard and from another seed. In rev-vdW-DF2 its top was over 0.1 eV lower (about 14% of a typical barrier) in 24, and that much higher in 11. Only 10 of the lower ones were converged saddles that lead to the products, and those were at most 0.5 eV lower.", "As a test of the program alone, VASP made r²SCAN+rVV10 single points on the same structures for 1099 steps of smaller fragments without spin. Its barriers differed from our DFT code's by a mean 0.004 eV (0.6% of their mean size), and by at most 0.03."], "outcome": "The top is a saddle that was converged on DFT's forces, with a negative curvature along its mode. DFT relaxations from its two sides gave the structures before and after it. Those could stop at 0.05 eV/Å, so either may be a shelf and no true minimum.", "top_above_the_reactants_eV": {"r²SCAN+rVV10": 0.8, "optB88-vdW": 0.79, "RPBE": 1.68}, "top_above_the_free_molecule_eV": {"r²SCAN+rVV10": 0.29, "optB88-vdW": 0.26, "RPBE": 2.02, "signs": "agree"}, "reaction_energy_eV": {"rev-vdW-DF2": -2.21, "r²SCAN+rVV10": -2.17, "optB88-vdW": -1.93, "RPBE": -1.06, "range": "1.15 eV, 62% of their mean size (0.28 eV without RPBE)", "signs": "agree"}, "rates": {"about": "By transition-state theory, at kT/h over the highest in free energy of the top and the two sides, with no tunnelling, diffusion or count of equivalent paths. Where two fragments meet, a constant is per site, and is to be multiplied by both coverages. The adsorbate's atoms vibrate harmonically on a rigid slab, with imaginary modes and those under 50 cm⁻¹ raised to that, which understates the entropy of what is loosely bound.", "°C": [200, 300, 400], "forward": {"rev-vdW-DF2_zero_point_change_to_the_top_eV": -0.08, "rev-vdW-DF2_prefactor_over_the_top_at_300_°C_per_s": "4.9e+11", "log10_rate_constant_per_s": {"rev-vdW-DF2": [4.9, 6.1, 7.0], "r²SCAN+rVV10": [3.9, 5.3, 6.3], "optB88-vdW": [4.1, 5.4, 6.4], "RPBE": [-5.4, -2.4, -0.3], "range": [10.3, 8.5, 7.3], "range_without_RPBE": [1.0, 0.8, 0.7]}}, "backward": {"rev-vdW-DF2_zero_point_change_to_the_top_eV": -0.02, "rev-vdW-DF2_prefactor_over_the_top_at_300_°C_per_s": "2.0e+13", "log10_rate_constant_per_s": {"rev-vdW-DF2": [-17.7, -12.3, -8.5], "r²SCAN+rVV10": [-18.2, -12.7, -8.8], "optB88-vdW": [-15.5, -10.5, -6.9], "RPBE": [-15.8, -10.7, -7.1], "range": [2.7, 2.2, 1.9], "range_without_RPBE": [2.7, 2.2, 1.9]}}, "from_the_gas": {"about": "Of an ideal gas that is trapped at every collision, and then either leaves or takes this step, on 15 sites a nm².", "collisions_per_site_and_s_at_10_Pa": [5000.0, 4500.0, 4200.0], "log10_chance_per_collision": {"rev-vdW-DF2": [-8.1, -7.4, -6.9], "r²SCAN+rVV10": [-7.8, -7.2, -6.7], "optB88-vdW": [-7.5, -6.9, -6.4], "RPBE": [-26.2, -22.4, -19.6], "range": [18.7, 15.5, 13.2], "range_without_RPBE": [0.6, 0.5, 0.5]}}}, "in_rev-vdW-DF2": {"apart": {"Mo(CO)6*": "no bond to the slab", "Mo(CO)5*": "Mo to 2 Mo and 2 Si; C to 2 Mo and 1 Si; O to 1 Mo; C to 1 Mo", "CO*": "C to 1 Mo"}, "along_the_path": {"before": {"eV_against_the_top_on_the_structures_mesh": -0.27, "parting_Mo1–C4_Å": 2.23, "bonded": "C to 1 Mo; O to 1 Mo (×3)"}, "top": {"eV_against_the_top_on_the_structures_mesh": 0.0, "parting_Mo1–C4_Å": 2.46, "bonded": "Mo to 1 Si; C to 1 Mo; O to 1 Mo (×2)"}, "after": {"eV_against_the_top_on_the_structures_mesh": -1.11, "parting_Mo1–C4_Å": 3.51, "bonded": "Mo to 1 Si; C to 1 Mo; O to 1 Mo (×2)"}}, "at_the_top": {"bonds_to_the_slab_Å": {"Mo1–Si(s)": [3.09], "C4–Mo(s)": [2.34], "O11–Mo(s)": [2.38], "O13–Mo(s)": [2.37]}, "own_bonds_Å": {"Mo1–C2": 1.97, "C2–O3": 1.16, "Mo1–C4": 2.46, "C4–O5": 1.18, "Mo1–C6": 2.07, "C6–O7": 1.15, "Mo1–C8": 2.07, "C8–O9": 1.15, "Mo1–C10": 2.03, "C10–O11": 1.19, "Mo1–C12": 2.03, "C12–O13": 1.19}, "bader_charge_e": -0.79, "bader_charges_e": {"Mo1": 1.38, "C2": 0.84, "O3": -1.1, "C4": 0.65, "O5": -1.1, "C6": 0.89, "O7": -1.09, "C8": 0.89, "O9": -1.09, "C10": 0.65, "O11": -1.17, "C12": 0.64, "O13": -1.17}, "work_function_eV": {"clean": 4.7, "with_it": 4.92}, "d_band_centre_of_the_bonded_atoms_when_clean_eV": -0.28, "largest_move_of_a_slab_atom_Å": 0.18, "wavenumbers_cm-1": "169i 15 28 43 48 48 55 71 73 81 100 119 132 144 178 206 243 301 333 357 374 382 385 400 410 424 454 464 475 514 545 551 579 1716 1721 1746 1968 1997 2033", "structure_Å": "Mo1 0.00 0.00 2.78; C2 -1.27 -0.46 4.22; O3 -2.00 -0.72 5.08; C4 2.14 0.76 1.83; O5 3.06 1.08 2.49; C6 1.45 -1.05 3.82; O7 2.21 -1.64 4.45; C8 0.48 1.72 3.84; O9 0.71 2.64 4.48; C10 -1.54 1.09 2.02; O11 -2.48 1.79 1.86; C12 -0.52 -1.81 2.00; O13 -0.80 -2.95 1.85; Si(s) -1.27 -0.45 0.00; Mo(s) 2.64 0.93 -0.45; Mo(s) -2.78 1.61 -0.50; Mo(s) -1.14 -3.00 -0.50"}}, "notes": ["Mo(CO)6* is taken as it lands from the gas, with no full bond from its Mo to the slab. A form with one may be much lower, and may be the one in which it lands on another face.", "Whatever has over nine atoms other than H is in a wider cell than the rest. Each energy is taken against its own cell's clean slab.", "In RPBE the reactant lies above the free molecule at this structure, so that method's rates here mean little."], "run_times": ["a search for a fragment's poses with the learned potential PET-MAD (121 atoms): 2,101 s on 16 vCPUs (AMD EPYC).", "a search for a step's saddles with the learned potential PET-MAD (121 atoms): 4,625 s on 16 vCPUs (AMD EPYC).", "rev-vdW-DF2 search for a saddle and its ends in our DFT code, with the learned potential PET-MAD choosing the steps, 2 runs (121 atoms): 1,616 to 1,769 s each on 16 vCPUs (AMD EPYC).", "rev-vdW-DF2 relaxation of a slab in our DFT code (108 atoms): 55 s on 16 vCPUs (AMD EPYC).", "rev-vdW-DF2 single point on a slab in our DFT code, with a search for lower electronic states, 3 runs (108 to 121 atoms): 33 to 476 s each on 16 vCPUs (AMD EPYC).", "r²SCAN+rVV10 single point on a slab in our DFT code, with a search for lower electronic states, 2 runs (108 to 121 atoms): 122 to 280 s each on 16 vCPUs (AMD EPYC).", "optB88-vdW single point on a slab in our DFT code, with a search for lower electronic states, 2 runs (108 to 121 atoms): 48 to 110 s each on 16 vCPUs (AMD EPYC).", "RPBE single point on a slab in our DFT code, with a search for lower electronic states, 2 runs (108 to 121 atoms): 31 to 65 s each on 16 vCPUs (AMD EPYC).", "searches for saddles and their ends with a learned potential, and not DFT (121 atoms): 38 s on one shared H100.", "rev-vdW-DF2 force constants of an adsorbate by finite differences in our DFT code, 3 runs (121 atoms): 1,227 to 1,351 s each on 16 vCPUs (AMD EPYC, Intel Xeon)."]}